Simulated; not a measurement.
{"film": "amorphous InGaZnO₄ of low density (5.24 g/cm³)", "defect": "one N in place of an O", "series": "N atoms in place of O in amorphous InGaZnO₄ of low density (5.24 g/cm³), from site to site", "method": "Plane-wave PAW DFT in our DFT code, at the one k-point (¼, ¼, ¼) and at the film's own fixed lattice. r²SCAN found the structures, with the middle of a smooth cutoff at 330 eV in the searches and then at 540 eV. HSE06, DD-PBE0 and HISS are single points at those structures, at 510 eV. DD-PBE0 has 1/ε∞ = 0.307 of exact exchange, by the film's calculated ε∞, and HISS is a double range-separated hybrid. An even number of electrons was relaxed without spin, and then tested for a lower magnetic state in r²SCAN, but not in the hybrids. \"HSE06, relaxed\" is no single point, but has each structure converged again in HSE06. At each charge DFT relaxed starting structures about the site. Where a first round of those gave a form of the wanted sort, with an even number of electrons, a learned potential proposed more. The lowest form of that sort was taken, which needn't be the lowest in the cell. Where hops were searched, it then settled, step by step, into any lower minimum that it reaches with its charge kept, either over less than 0.2 eV or, if that minimum is no hop away, by a way no higher than its lowest hop. The film wasn't annealed about it. At −1 it's the ion N³⁻ at the chosen O's site, or within 2.5 Å of it. At 0 that N has one hole, and at +1 it's bonded to a neighbouring O, wherever the two then lie. A lone N with two holes, or one that is bonded to several O, wasn't searched. A single hole counts as trapped if two atoms have at least 0.45 of its spin in r²SCAN, by Hirshfeld's moments. r²SCAN tends to spread a hole, and to distort the film too little about it. It may find none where a hybrid would, and the hybrids' single points may bind one too weakly. That, or a missed form, would make the correlation energy U too low. A formation energy has the Fermi level at the same method's conduction edge, counts N from ½N₂ and O from ½O₂ at rest, and has Kumagai and Oba's correction for a charge's images. A level (q/q′) is the Fermi level at which those charges' lowest forms tie. Unless they say otherwise, levels are counted from the same method's conduction edge in the perfect cell, with its atoms at rest, so a positive one is in the band. The valence edge is that cell's highest filled level, and a level under it means that the holes would rather be in the band. Two charges' forms may lie at different places, and what is calculated from both then includes the energy of that move. The edges are from a 2×2×2 mesh through Γ. Electrons that spread over more than a quarter of the atoms are the band's, and give no value. Atoms' charges and spins, lengths and harmonic wavenumbers are r²SCAN's, the last with all but the defect's own atoms held. A free energy adds the ideal gases, those atoms' modes and an O₂'s spin states, less the chosen O's three modes for each O of the film that those atoms include or replace, and no other change in the film's vibrations or edges. To see whether the glass itself had relaxed, each of r²SCAN's forms was undone and relaxed, which can miss a gain. A form one hop away wasn't, and may include one. It's the end of a hop that was recorded, and others may end lower. In, Ga and Zn count as bonded to O, F or N within 2.65, 2.35 and 2.5 Å, and to Cl within 0.35 more. Two anions are bonded within 2.1 Å, or 2.3 with Cl. A metal's count of O leaves out an added O₂. Its bond to O is broken or made if it passes that length by 0.15 Å on both sides. Coordinates are in Å from the middle of the defect's anions, or from the O that has most of a lone hole, as are a form's distances to the chosen site and to other forms. The film's change leaves out any atom that is added or taken out, with its bonds.", "film's_making": "The film is modelled by 8 cubic, periodic and stoichiometric cells of 168 atoms, with no surface and no hydrogen of their own. A learned potential cooled each from a melt, at 10 K/ps from 1,900 to 700 K, in a swollen box that it then released, which left it less dense, with wider voids. r²SCAN relaxed the cells to zero pressure, though a cube keeps a shear stress of about 1 GPa, and aged them: it put a vacancy (neutral, and +2) or a proton at each O, or a hydride beside each metal atom, relaxed, undid that and relaxed again, and kept any form that was over 0.04 eV lower with no O–O or metal–metal bond. A wider search can still find lower ones. A sputtered or ALD film isn't made so, and its structure may differ.", "known_errors": "At 30 sites of ten such defects in three compositions, r²SCAN's search was repeated with up to twice the starts and other random shakes. Of their 55 forms, 51 kept their energy within 0.05 eV. The other four differed by 0.3 to 0.5 eV (20 to 35% of r²SCAN's mean gap), two each way, so a search can miss a lower form. In cells four times as large, relaxed again in r²SCAN at the lower cutoff and with no new search, 55 formation energies moved by 0.13 eV, and 39 levels by 0.12 (root mean squares; both about 9% of that gap). Those of charged added O, of two holes and of two trapped electrons moved by up to 0.5. At the same structures, 16 r²SCAN levels differed in VASP by 0.04 eV, and 47 formation energies by 0.08 (root mean squares; 3 and 6% of that gap). From each method's conduction edge, 27 two-electron levels of added O, and of N, F or Cl in an O's place, lay on average 0.60 eV higher in r²SCAN than in the RPA with G₀W₀'s edge, and 0.42 higher in HSE06 (20 and 14% of G₀W₀'s gap). DD-PBE0's and HISS's differed from the RPA's by 2 and 4% of it (root mean squares).", "lab_check": "No energy or level of this defect in an amorphous film was compared with a measurement, so those and their trends with composition are unchecked. In crystals, the enthalpies of making Zn₃N₂, GaN and InN from their metals' oxides and N₂, with O₂ given off, were compared with measured ones, at 298 K and with r²SCAN's harmonic modes. HSE06's were 8% too low (0.39 eV for each N; a root mean square), which misses our bar of 0.2 eV, DD-PBE0's 8%, r²SCAN's 6% and HISS's 3%. HSE06's changes between metals were off by 22% of the measured changes, within our bar of 50%. In crystalline ZnO, the (0/−1) level's depth under the conduction edge was compared with a measured optical threshold. HSE06's was 45% too shallow (0.95 eV), which misses our bar of 0.3 eV, r²SCAN's 72%, DD-PBE0's 30% and HISS's 27%, though a threshold can overstate a level's depth. There HSE06 puts most of the neutral form's hole on N, as is observed. The level's change between oxides is unchecked. HSE06's gap of amorphous InGaZnO₄ is 21% under measured ones, and DD-PBE0's and HISS's are 8 to 9% over.", "cell": {"atoms": "In24 Ga24 Zn24 O96", "side_Å": 13.47, "film's_density_g/cm³": 5.24}, "site": "cell 3, site 140 (Ga2Zn), an O that was chosen at random, apart from its cell's others", "that_O_in_the_perfect_film": {"its_metals_(and_how_many_O_each_has)": "Ga at 1.82 Å (4 O), Ga at 1.89 Å (4 O), Zn at 2.03 Å (4 O)", "Bader_charge_e": -1.3, "electron's_potential_energy_over_the_mean_at_O_eV": -0.06, "atoms_within_3.5_Å_of_it_xyz": "O 0.00 0.00 0.00; Ga -1.05 0.63 1.35; Ga 1.08 -1.44 0.57; Zn 1.66 1.10 -0.37; O 2.42 -0.20 1.11; O -1.72 -0.92 2.09; O 1.48 -2.28 -0.97; O 0.22 1.42 2.61; Zn 1.33 -1.12 -2.52; O 2.18 0.50 -2.14; O -2.34 1.90 1.27; O 0.79 -2.45 2.09; O 1.91 2.84 0.23"}, "cell's_gap_eV": {"r²SCAN": 1.25, "HSE06": 2.36, "DD-PBE0": 3.6, "HISS": 3.22, "HSE06, relaxed": 2.39}, "calculated_static_permittivity_in_the_correction": 10.0, "charges": [{"charge": "+1", "starting_structures": "31, of which 2 shared their charge with a band, or had no bond to hold it", "it_is": "N bonded to an O", "bonds": ["O–N at 1.496 Å"], "its_anions": [{"atom": "O", "its_metals_(and_how_many_O_each_has)": "Ga at 1.86 Å (4 O), In at 2.31 Å (5 O)", "Bader_charge_e": -0.91}, {"atom": "N", "its_metals_(and_how_many_O_each_has)": "Ga at 1.88 Å (3 O), Ga at 1.89 Å (3 O)", "Bader_charge_e": -0.88}], "from_the_chosen_site_Å": 1.96, "film's_change": {"furthest_move": "O by 1.59 Å", "move_over_0.5_Å": "2 O, 1 In, 1 Ga and 1 Zn", "bonds_broken": "1 In–O, 1 Ga–O and 2 Zn–O", "bonds_made": "1 Ga–O and 1 Zn–O"}, "atoms_within_3.5_Å_xyz": "O -0.42 -0.33 0.52; N 0.42 0.33 -0.52; Ga 2.06 -0.61 -0.61; Ga 0.50 2.20 -0.30; Ga -1.37 0.32 1.98; In 0.18 -2.31 1.57; O 2.02 -1.80 0.83; O -1.17 2.90 -0.01; O 1.53 2.62 1.33; O -1.34 -1.36 2.78; O -0.30 1.22 3.22", "its_own_atoms'_wavenumbers_cm⁻¹": [862, 748, 504, 386, 292, 213], "highest_filled_Kohn–Sham_level,_where_it's_over_the_valence_edge_and_lies_at_the_defect,_from_the_conduction_edge_eV": {"r²SCAN": -0.55, "HSE06": -1.54, "DD-PBE0": -2.77, "HISS": -2.41, "HSE06, relaxed": -1.47}, "formation_energy_eV": {"r²SCAN": 5.9, "HSE06": 6.16, "DD-PBE0": 6.84, "HISS": 6.92, "HSE06, relaxed": 6.21}, "of_which_the_images'_correction_in_r²SCAN_eV": 0.14, "to_add_for_a_free_energy_eV": {"against": "1 bar of N₂ and 0.2 bar of O₂"}}, {"charge": "0", "starting_structures": "7, of which 1 shared their charge with a band, or had no bond to hold it", "its_anions": [{"atom": "N", "its_metals_(and_how_many_O_each_has)": "Ga at 1.87 Å (3 O), Ga at 1.93 Å (3 O), Zn at 1.97 Å (3 O)", "Bader_charge_e": -1.17, "spin": 0.76}], "atoms_with_at_least_0.1_of_the_hole's_spin": [{"atom": "N", "its_metals_(and_how_many_O_each_has)": "Ga at 1.87 Å (3 O), Ga at 1.93 Å (3 O), Zn at 1.97 Å (3 O)", "Bader_charge_e": -1.17, "spin": 0.76, "is_the_defect's_own_atom": true}], "from_the_chosen_site_Å": 0.09, "film's_change": {"furthest_move": "O by 0.17 Å"}, "atoms_within_3.5_Å_xyz": "N 0.00 0.00 0.00; Ga -1.16 0.57 1.35; Ga 1.02 -1.56 0.52; Zn 1.61 1.04 -0.49; O 2.33 -0.30 1.08; O 0.16 1.34 2.59; O -1.81 -0.99 2.10; O 1.46 -2.39 -1.02; Zn 1.37 -1.21 -2.57; O 2.23 0.41 -2.21; O -2.48 1.81 1.32; O 0.73 -2.56 2.04; O 2.03 2.72 0.22", "formation_energy_eV": {"r²SCAN": 4.55, "HSE06": 4.67, "DD-PBE0": 4.7, "HISS": 4.79, "HSE06, relaxed": 4.69}}, {"charge": "−1", "starting_structures": "22", "it_is": "a nitride ion", "its_anions": [{"atom": "N", "its_metals_(and_how_many_O_each_has)": "Ga at 1.85 Å (3 O), Ga at 1.93 Å (3 O), Zn at 1.99 Å (3 O), Zn at 2.12 Å (3 O)", "Bader_charge_e": -1.58}], "from_the_chosen_site_Å": 0.26, "film's_change": {"furthest_move": "Zn by 0.79 Å", "move_over_0.5_Å": "1 Zn", "bonds_made": "1 Zn–O"}, "atoms_within_3.5_Å_xyz": "N 0.00 0.00 0.00; Ga -1.06 0.64 1.37; Ga 1.07 -1.38 0.82; Zn 1.60 1.18 -0.12; Zn 0.70 -0.79 -1.84; O 1.48 -2.27 -0.72; O 2.44 -0.17 1.40; O 2.15 0.54 -1.92; O -1.71 -0.85 2.30; O 0.22 1.47 2.77; O -2.38 1.92 1.48; O 0.81 -2.41 2.35", "its_own_atoms'_wavenumbers_cm⁻¹": [724, 517, 454], "highest_filled_Kohn–Sham_level,_where_it's_over_the_valence_edge_and_lies_at_the_defect,_from_the_conduction_edge_eV": {"r²SCAN": -0.83, "HSE06": -1.78, "DD-PBE0": -2.97, "HISS": -2.52, "HSE06, relaxed": -1.82}, "formation_energy_eV": {"r²SCAN": 4.03, "HSE06": 3.85, "DD-PBE0": 3.44, "HISS": 3.89, "HSE06, relaxed": 3.81}, "of_which_the_images'_correction_in_r²SCAN_eV": 0.13, "to_add_for_a_free_energy_eV": {"against": "1 bar of N₂ and 0.2 bar of O₂", "100 °C": -0.06}}], "between_the_charges'_forms_in_r²SCAN_Å": {"+1 and 0": 2.0, "+1 and −1": 2.1, "0 and −1": 0.3}, "levels_from_the_conduction_edge_eV": {"(+1/−1)": {"r²SCAN": -0.93, "HSE06": -1.16, "DD-PBE0": -1.7, "HISS": -1.52, "HSE06, relaxed": -1.2}, "(+1/0)": {"r²SCAN": -1.35, "HSE06": -1.49, "DD-PBE0": -2.14, "HISS": -2.13, "HSE06, relaxed": -1.53}, "(0/−1)": {"r²SCAN": -0.51, "HSE06": -0.83, "DD-PBE0": -1.26, "HISS": -0.91, "HSE06, relaxed": -0.88}}, "those_levels_over_the_valence_edge_eV": {"(+1/−1)": {"r²SCAN": 0.31, "HSE06": 1.2, "DD-PBE0": 1.91, "HISS": 1.7, "HSE06, relaxed": 1.19}, "(+1/0)": {"r²SCAN": -0.11, "HSE06": 0.87, "DD-PBE0": 1.46, "HISS": 1.09, "HSE06, relaxed": 0.86}, "(0/−1)": {"r²SCAN": 0.73, "HSE06": 1.53, "DD-PBE0": 2.35, "HISS": 2.32, "HSE06, relaxed": 1.51}}, "correlation_energy_U,_the_second_electron's_level_less_the_first's_eV": {"r²SCAN": 0.84, "HSE06": 0.66, "DD-PBE0": 0.88, "HISS": 1.22, "HSE06, relaxed": 0.65}, "stablest_of_these_charges_at_the_conduction_edge,_before_any_hop": {"r²SCAN": "−1", "HSE06": "−1", "DD-PBE0": "−1", "HISS": "−1", "HSE06, relaxed": "−1"}, "those_methods_agree_on_it": true, "formation_energy_of_this_site's_bare_vacancy,_before_any_settling_elsewhere,_by_charge_eV": {"+2": {"r²SCAN": 3.3, "HSE06": 3.56, "DD-PBE0": 4.76, "HISS": 4.75, "HSE06, relaxed": 3.68}, "0": {"r²SCAN": 3.89, "HSE06": 4.05, "DD-PBE0": 4.33, "HISS": 4.87, "HSE06, relaxed": 4.06}}, "energy_of_filling_it_from_½N₂,_with_electrons_at_the_conduction_edge_eV": {"from charge 0 to −1": {"r²SCAN": 0.14, "HSE06": -0.21, "DD-PBE0": -0.89, "HISS": -0.98, "HSE06, relaxed": -0.25}, "from charge +2 to −1": {"r²SCAN": 0.74, "HSE06": 0.29, "DD-PBE0": -1.32, "HISS": -0.86, "HSE06, relaxed": 0.13}}, "notes": ["In r²SCAN the level (+1/0) is under the valence edge, so that charge's holes would rather be in the band."], "note_on_the_runs": "A run of rough relaxations has up to four, with the time of all and the steps of the longest.", "run_times": ["rough r²SCAN relaxations of a search, in our DFT code, 30 runs (168 atoms): 94 to 2,742 s each on 4 vCPUs (AMD EPYC, Intel Xeon).", "relaxations with a learned potential, and not DFT, 2 runs (168 atoms): 7 to 8 s each on one shared H100.", "r²SCAN relaxation and single point, in our DFT code, 4 runs (168 atoms): 263 to 781 s each on 8 vCPUs (AMD EPYC, Intel Xeon).", "single points in HSE06, DD-PBE0, HISS, with the search for lower states, in our DFT code, 3 runs (168 atoms): 49 to 124 s each on one H100.", "HSE06 relaxation and single point, in our DFT code, 3 runs (168 atoms): 26 to 55 s each on one H100.", "r²SCAN force constants by finite differences, in our DFT code, 3 runs (168 atoms): 307 to 1,311 s each on 8 vCPUs (AMD EPYC, Intel Xeon).", "the molecule N₂ in each method, with its modes, in our DFT code (2 atoms): 323 s on 8 vCPUs (Intel Xeon).", "the molecule O₂ in each method, in our DFT code (2 atoms): 46 s on one H200.", "rough r²SCAN relaxations of a search, in our DFT code (168 atoms): 80 s on 8 vCPUs (AMD EPYC).", "single points in HSE06, DD-PBE0, HISS, with the search for lower states, in our DFT code (168 atoms): 42 s on one H200.", "HSE06 relaxation and single point, in our DFT code (168 atoms): 24 s on one H200.", "single points in r²SCAN, HSE06, DD-PBE0, HISS, with the search for lower states, in our DFT code (168 atoms): 137 s on one H200.", "single points in HSE06, with the search for lower states, in our DFT code (168 atoms): 43 s on one H200."]}